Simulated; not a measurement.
{"formula": "Na3Bi2InS6", "space_group": "C2/m", "property": "orbital make-up of the electronic states", "method": {"name": "r²SCAN, with Löwdin's projections of the states", "program": "our DFT code", "known_error": "In our tests on 61 crystals, our DFT code and VASP agreed within 0.05 eV on a centre and 1 point on a share nine times in ten, but another choice of orbitals often changes a share by 10 to 60% of itself, and typically moves a centre by 0.1 eV, or by 0.3 for an early metal's d and 0.7 for a metal's p."}, "notes": ["Our DFT code projects the states on free atoms' orbitals, made orthogonal by Löwdin's method, and our own script averages over energy, so counts and shares are approximate.", "A shell's centre is the mean energy of the middle 80% of its filled states, over all its element's atoms, and its marks are the means around their 10% and 90% points. Its count includes its share of the bonds, so a formally empty shell has one too.", "Energies are from the valence-band top, and states are counted down to −17 eV. A shell may have gaps between its marks, so its centre is a mean and needn't be a level. Weight in a distant band can pull a mark far out, and the centre too.", "The shares of the highest filled and the lowest empty state are means over any states that are degenerate with them. Those within 0.3 eV can differ, since a flatter band nearby can outweigh that state.", "The rest of the states lies in shells that aren't named, such as most elements' outer s, or in no orbital, as between the atoms. Most metals' empty p shells aren't projected on, so their neighbours' counts and shares take in part of that weight.", "These states are calculated without spin–orbit coupling, which would split Bi 6p and In 5p.", "The remaining notes are on the crystal's structure and ground state.", "Without spin–orbit coupling, the gap in r²SCAN of a compound of Pb, Bi or Po can be far wider than the real one, as it is in PbTe and Bi₂Te₃.", "With spin–orbit coupling a gap in r²SCAN is usually too narrow, so it needn't be nearer the real one than the gap without."], "values": {"filled_shells": {"Bi 6s": {"electrons_per_atom": 2.0, "centre_eV": -9.63, "lower_mark_eV": -13.3, "upper_mark_eV": -2.1}, "Bi 6p": {"electrons_per_atom": 2.1, "centre_eV": null, "lower_mark_eV": null, "upper_mark_eV": -2.2}, "In 5s": {"electrons_per_atom": 0.9, "centre_eV": -5.92, "lower_mark_eV": -12.6, "upper_mark_eV": -4.8}, "In 5p": {"electrons_per_atom": 1.6, "centre_eV": null, "lower_mark_eV": null, "upper_mark_eV": -2.0}, "S 3p": {"electrons_per_atom": 4.9, "centre_eV": -2.05, "lower_mark_eV": -4.3, "upper_mark_eV": -0.7}}, "shares_within_0.3_eV_of_the_valence_band_top_percent": {"S 3p": 84, "Bi 6s": 13, "Bi 6p": 1, "the rest": 2}, "shares_within_0.3_eV_of_the_conduction_band_bottom_percent": {"In 5s": 28, "S 3p": 26, "Bi 6p": 25, "In 5p": 3, "the rest": 18}, "shares_of_the_highest_filled_state_percent": {"S 3p": 85, "Bi 6s": 14, "the rest": 1}, "shares_of_the_lowest_empty_state_percent": {"In 5s": 33, "S 3p": 24, "Bi 6p": 20, "In 5p": 2, "the rest": 21}}, "structure": {"cell": {"a": 6.888, "b": 11.943, "c": 7.091, "beta": 108.96}, "sites": [["Na", "2a", 0, 0, 0], ["Na", "4g", 0, 0.3304, 0], ["Bi", "4h", 0, 0.1664, 0.5], ["In", "2d", 0, 0.5, 0.5], ["S", "4i", 0.2616, 0, 0.7301], ["S", "8j", 0.2359, 0.3419, 0.7325]], "relaxed_in": "r²SCAN", "starting_structure": "a calculated one from the Alexandria database"}, "ground_state": {"method": "r²SCAN", "program": "our DFT code", "energy_above_hull_meV_per_atom": 10, "magnetic_order": "none"}, "notes_on_the_results": {"notes": ["Part of Bi 6p lies far down, among the s bands, which pull its lower mark down to −11.8 eV, and can pull its centre too, which comes out at −4.19 eV, so neither is given as a value.", "Part of In 5p lies far down, among the s bands, which pull its lower mark down to −12.9 eV, and can pull its centre too, which comes out at −6.33 eV, so neither is given as a value."]}, "run_times": {"this_property": ["Our DFT code, r²SCAN single point with density of states (12 atoms, 100 k-points, 900-point k-mesh for the density of states): 25 s on 16 vCPUs (AMD EPYC)."]}}